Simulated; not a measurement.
{"formula": "Mg5Ni", "space_group": "Pmma", "property": "optical response and colour of a metal", "method": {"name": "r²SCAN", "program": "dft", "known_error": "In our tests on 21 metals, its reflectance near 633 nm missed the measured one by 4 percentage points in the median, but by 19 to 28 in copper, TiN and AuAl₂, and in an earlier test by 38 in VN."}, "notes": ["The spectrum is that of independent particles, without local fields or spin–orbit coupling. The free electrons' damping isn't calculated, but taken as 0.1 eV. The transitions between bands are smeared by 0.1 eV, and their lifetimes, which would smooth peaks and dips, are left out.", "A reflectance is a flat surface's at normal incidence, and the colour is that of its mirror reflection in daylight. They and ε are means over polarisations. The film is free-standing and has that mean ε, and the sunlight is AM1.5G. The sphere is far smaller than the wavelength, and a value for a range is a mean over photon energy. The dip is the lowest clear local minimum from 390 to 750 nm, and its place is only rough.", "The lowest plasmon is taken as the first energy at which ε₁ rises through zero with an ε₂ under 2, or under 5 if that zero is sharp. The strongest peak of energy loss can lie far higher. Over 8 eV ε₁ often grazes zero, so the plasmon can be many eV wide, and another zero could have counted. Its energy hasn't been tested against measurement."], "structure": {"cell": {"a": 9.335, "b": 3.275, "c": 7.79}, "sites": [["Mg", "2a", 0, 0, 0], ["Mg", "2e", 0.25, 0, 0.4313], ["Mg", "2f", 0.25, 0.5, 0.0859], ["Mg", "4j", 0.0631, 0.5, 0.6848], ["Ni", "2e", 0.25, 0, 0.8214]], "relaxed_in": "r²SCAN", "starting_structure": "a calculated one from the Alexandria database"}, "values": {"unscreened_plasma_energy_of_free_electrons_eV": 5.17, "least_unscreened_plasma_energy_over_polarisations_eV": 5.07, "polarisation_of_plasmon_and_onset": "none, as they are those of the mean ε", "lowest_plasmon_eV": 11.25, "interband_onset_eV": null, "reflectance_percent": {"450 nm": 81, "550 nm": 77, "633 nm": 74, "650 nm": 73}, "permittivity_at_633_nm": {"ε1": -19, "ε2": 22}, "dip_in_reflectance": {"wavelength_nm": 660, "reflectance_percent": 73}, "interband_ε2": {"0.5 eV": 146, "0.75 eV": 73, "1 eV": 44, "1.25 eV": 35, "1.5 eV": 27, "2 eV": 21, "3 eV": 5.7, "5 eV": 1.4}, "plasmonic_quality_−ε1/ε2_at_633_nm": 0.84, "colour_CIELAB": {"L*": 90, "a*": -1, "b*": -3, "C*": 3}, "sunlight_absorbed_by_an_opaque_piece_percent": 21, "daylight_through_a_10_nm_film_percent": 19, "width_of_hyperbolic_range_eV": 0.0, "absorption_of_a_small_sphere_in_water_um2_per_um3": {"400 to 700 nm": 9.9, "700 to 1350 nm": 2.9}, "mean_interband_ε2_from_800_to_2500_nm": 57}, "ground_state": {"method": "r²SCAN", "program": "dft", "energy_above_hull_meV_per_atom": 58, "magnetic_order": "none"}, "notes_on_the_results": {"notes": ["The free electrons' plasma energy is 5.17 eV (5.3 along a, 5.1 along b and 5.1 along c). With the transitions between bands, the lowest plasmon lies at 11.25 eV, where the mean ε₁ rises through zero and ε₂, with the free electrons' part, is 0.31.", "The mean ε₂ of the transitions between bands is already over 1 at 0.3 eV, the lowest energy that is looked at, so no onset is given. A clear window, in which it stays under 1 just above the plasmon, is looked for only where the plasmon lies under 5 eV.", "At 633 nm, depending on the polarisation, it reflects 75% along a, 71% along b and 75% along c, a contrast of 4 points.", "The absorption of a small sphere of it in water has no strong, clear peak between 0.5 and 5 eV, but rises to 344 μm² per μm³ by 5 eV. The sphere's plasmon needs ε₁ near −3.5 and a small ε₂.", "The remaining notes are on the crystal's structure and ground state.", "Another structure of this formula, one from Alexandria in space group C2/m, lies 18 meV per atom below the crystal."]}, "run_times": {"this_property": ["r²SCAN single point with independent-particle optics (12 atoms, 264 k-points, 132-point k-mesh for the optics, 149 bands, k·p interpolation between the k-points): 2.8 min on 4 vCPUs (Intel Xeon)."]}}